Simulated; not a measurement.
{"formula": "LaS", "space_group": "Fm-3m", "property": "the bulk modulus, at the volume where the RPA's energy is least", "method": {"name": "the RPA on the bulk modulus, starting from the crystal as relaxed in r²SCAN+rVV10", "program": "VASP 6.6.1; our DFT code", "by_quantity": ["bulk modulus: RPA"], "in_general": "Exact exchange plus correlation in the random-phase approximation (RPA), on r²SCAN's orbitals, at five volumes, without vibrations. The ground state's own method gives the curve's shape. Against measurements listed by Goldzak et al. (2022) and Levämäki et al. (2014), it missed on average by 2% for seven simple insulators, 4% for ten nonmagnetic transition metals and 7% for five soft metals. r²SCAN missed by 3, 8 and 6%. VASP gives the exchange and correlation energies, or our DFT code for a soft metal, and in a check the other repeats them. Our own scripts choose the cells, combine and extrapolate the runs, and fit the curve.", "caveats": ["The error is judged from the energies' scatter and their changes with the settings, and from the error of the volume, on which a modulus depends steeply. It leaves out the RPA's own error."]}, "notes": ["VASP calculated the energy by the RPA, with exact exchange, on r²SCAN's orbitals, at 20.66, 22.83, 25.23, 27.89 and 30.82 Å³ per atom.", "The error is judged from the energies' scatter and their changes with the settings, and from the error of the volume, on which a modulus depends steeply. It leaves out the RPA's own error. The calculations went as far as 216 k-points."], "values": {"bulk_modulus_by_the_RPA_in_GPa": 94}, "structure": {"cell": {"a": 5.866}, "sites": [["La", "4a", 0, 0, 0], ["S", "4b", 0.5, 0.5, 0.5]], "relaxed_in": "r²SCAN+rVV10", "starting_structure": "a measured one from the Crystallography Open Database"}, "notes_on_the_results": {"notes": ["Bulk modulus by the RPA: 94 ± 7 GPa, at zero pressure and without vibrations. That is at 24.84 Å³ per atom, where its energy is least.", "From the same cells r²SCAN+rVV10 gives 87 GPa, at its own 25.23 Å³ per atom, and 93 at the RPA's volume. The two methods' own moduli differ by no more than the error, so this doesn't settle which is the larger.", "At those volumes the RPA's energy lies 286, 52, 0, 87 and 282 meV per atom above the lowest of them, and r²SCAN+rVV10's figures are 323, 75, 0, 63 and 233.", "r²SCAN+rVV10's curve is scaled and tilted to fit the RPA's energies, which scatter about it by 1.6 meV per atom. The symmetry is kept, so nothing here tests whether the crystal is stable."], "on_the_method": {"uncertainty_of_the_calculation": {"bulk modulus": "6.9 GPa"}}}, "run_times": {"this_calculation": ["Our DFT code, r²SCAN+rVV10 relaxation in a fixed cell, 5 runs (2 atoms, 16×16×16 k-mesh, 1 step): 4 to 7 s each on 4 vCPUs (AMD EPYC), summing to 26 s."]}}